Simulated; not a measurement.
{"series": "Metals through monolayer 1H-MoS₂ with one S vacancy in the upper face", "what_changes": "the metal", "about": "These values are gathered from the members' own records, and the series may have further members that aren't given here. A pair of members is compared in the methods that have both. The methods disagree on it if two put it in opposite orders, each by more than any stated margin, and it's otherwise too close to tell if one is within that margin. Signs are counted likewise. A percentage is null where the mean size is within the margin. Agreement between methods doesn't show that they're right.", "quantities": [{"quantity": "the barrier for one neutral atom to pass through, from where it lands on the upper face (0 where it falls into the opening; a low one can hide a deep trap, as it leaves out the energy to get away), in eV", "methods_and_checks": ["Plane-wave PAW DFT in our DFT code, on a neutral, free-standing sheet. r²SCAN+rVV10 (in TaS₂ and NbS₂, rev-vdW-DF2) relaxed the minima and paths, which the learned potential PET-MAD-S 1.6 proposed, and the other functionals are single points at its structures. The barriers are unchecked, as we found no measured one for a metal's passage through a known opening. Against related measurements, mostly on supported sheets or bulk crystals, r²SCAN+rVV10 missed two of our marks. Taking a top under the free atom's energy plus 0.3 eV as passable, it gave 4 of 5 reported outcomes (3 of them inferred with DFT's help), but not the only one that was blocked, Au at bilayer silica. For K on graphene it gave a binding 46% (0.46 eV) stronger, and a height just over 7% lower, than those on graphite, against marks of 25% and 7%. It met our marks on 6 bond lengths in graphene's holes (1.2% off on average; 4 are EXAFS fits of N-doped carbon powders) and on adatoms' sites and magnetism (5 of 6 right, but not Co's site). The search can miss a lower path or minimum. A second one, with other random starts and twice the effort, moved 5 of 58 random cases' barriers by over 0.1 eV: one down by 0.4 eV (53%), and four up by 8 to 14%. Another learned potential led DFT to a barrier over 0.1 eV lower in 2 of 27 (by 4 to 5%), and to such a deeper minimum in 1 of 28 (by 7% of its binding). Cells about twice as large moved 10 barriers by 0.05 eV on average (1.5% of their mean, but 45% of the smallest), and their binding energies by up to 7%, though the cases that depend most on the k-mesh weren't among them. In 4 cases VASP, on the same structures, differed by up to 0.02 eV in the barrier (at most 8%) and up to 0.13 eV in the binding energy (29% of that one)."], "members": [{"member": "Li", "note": "In r²SCAN+rVV10 the cell's moment is 1 μB at the upper landing and 3 at the top, so the barrier assumes that the spin changes freely on the way.", "r²SCAN+rVV10": 4.92, "HSE06+rVV10": 4.69, "rev-vdW-DF2": 5.05, "RPBE": 5.06}, {"member": "Na", "r²SCAN+rVV10": 7.7, "HSE06+rVV10": 7.48, "rev-vdW-DF2": 7.5, "RPBE": 7.69}, {"member": "Al", "note": "In r²SCAN+rVV10 the cell's moment is 3 μB at the upper landing and 1 at the top, so the barrier assumes that the spin changes freely on the way.", "r²SCAN+rVV10": 4.17, "HSE06+rVV10": 4.04, "rev-vdW-DF2": 4.17, "RPBE": 4.21}, {"member": "K", "r²SCAN+rVV10": 10.03, "HSE06+rVV10": 9.68, "rev-vdW-DF2": 9.65, "RPBE": 10.08}, {"member": "Ca", "note": "One end of the highest band was in another electronic state than its minimum, and 0.11 eV from it.", "r²SCAN+rVV10": 7.48, "HSE06+rVV10": 7.56, "rev-vdW-DF2": 7.16, "RPBE": 7.22}, {"member": "Ti", "note": "In r²SCAN+rVV10 the cell's moment is 0 μB at the upper landing and 2 at the top, so the barrier assumes that the spin changes freely on the way. The top is a crossing of two electronic states, and not a smooth saddle. Other functionals would put that crossing elsewhere, so their single points there are probably too low.", "r²SCAN+rVV10": 4.83, "HSE06+rVV10": 4.68, "rev-vdW-DF2": 4.77, "RPBE": 4.93}, {"member": "V", "r²SCAN+rVV10": 3.45, "HSE06+rVV10": 3.72, "rev-vdW-DF2": 3.1, "RPBE": 3.4}, {"member": "Cr", "note": "In r²SCAN+rVV10 the cell's moment is 4 μB at the upper landing and 0 at the top, so the barrier assumes that the spin changes freely on the way.", "r²SCAN+rVV10": 3.78, "HSE06+rVV10": 4.47, "rev-vdW-DF2": 2.93, "RPBE": 3.42}, {"member": "Fe", "note": "In r²SCAN+rVV10 the cell's moment is 4 μB at the upper landing and 2 at the top, so the barrier assumes that the spin changes freely on the way.", "r²SCAN+rVV10": 3.48, "HSE06+rVV10": 4.14, "rev-vdW-DF2": 2.94, "RPBE": 3.31}, {"member": "Ni", "r²SCAN+rVV10": 3.99, "HSE06+rVV10": 4.21, "rev-vdW-DF2": 4.05, "RPBE": 4.3}, {"member": "Cu", "r²SCAN+rVV10": 4.88, "HSE06+rVV10": 5.11, "rev-vdW-DF2": 4.99, "RPBE": 5.24}, {"member": "Zn", "note": "In r²SCAN+rVV10 the cell's moment is 2 μB at the upper landing and 0 at the top, so the barrier assumes that the spin changes freely on the way.", "r²SCAN+rVV10": 4.97, "HSE06+rVV10": 5.06, "rev-vdW-DF2": 4.94, "RPBE": 4.92}, {"member": "Ga", "r²SCAN+rVV10": 4.92, "HSE06+rVV10": 4.91, "rev-vdW-DF2": 5.17, "RPBE": 5.28}, {"member": "Sr", "note": "In r²SCAN+rVV10 the cell's moment is 2 μB at the upper landing and 0 at the top, so the barrier assumes that the spin changes freely on the way. One end of the highest band was in another electronic state than its minimum, and 0.11 eV from it.", "r²SCAN+rVV10": 9.23, "HSE06+rVV10": 8.75, "rev-vdW-DF2": 8.75, "RPBE": 9.12}, {"member": "Y", "r²SCAN+rVV10": 7.01, "HSE06+rVV10": 6.57, "rev-vdW-DF2": 6.83, "RPBE": 7.03}, {"member": "Zr", "r²SCAN+rVV10": 5.41, "HSE06+rVV10": 5.54, "rev-vdW-DF2": 5.21, "RPBE": 5.02}, {"member": "Nb", "note": "On the way from below the atom meets a trap, out of which it has to climb about 2.4 eV in r²SCAN+rVV10, more than the barrier from that side.", "r²SCAN+rVV10": 4.39, "HSE06+rVV10": 4.28, "rev-vdW-DF2": 4.18, "RPBE": 4.22}, {"member": "Mo", "note": "On the way from below the atom meets a trap, out of which it has to climb about 3.7 eV in r²SCAN+rVV10, more than the barrier from that side. In r²SCAN+rVV10 the cell's moment is 2 μB at the upper landing and 0 at the top, so the barrier assumes that the spin changes freely on the way.", "r²SCAN+rVV10": 3.73, "HSE06+rVV10": 3.64, "rev-vdW-DF2": 3.34, "RPBE": 3.65}, {"member": "Ru", "note": "In r²SCAN+rVV10 the cell's moment is 2 μB at the upper landing and 0 at the top, so the barrier assumes that the spin changes freely on the way.", "r²SCAN+rVV10": 4.2, "HSE06+rVV10": 4.29, "rev-vdW-DF2": 3.8, "RPBE": 4.04}, {"member": "Rh", "r²SCAN+rVV10": 4.95, "HSE06+rVV10": 5.01, "rev-vdW-DF2": 4.75, "RPBE": 4.99}, {"member": "Pd", "r²SCAN+rVV10": 6.06, "HSE06+rVV10": 5.78, "rev-vdW-DF2": 5.99, "RPBE": 6.22}, {"member": "Ag", "r²SCAN+rVV10": 6.21, "HSE06+rVV10": 6.0, "rev-vdW-DF2": 6.09, "RPBE": 6.4}, {"member": "In", "r²SCAN+rVV10": 6.69, "HSE06+rVV10": 6.42, "rev-vdW-DF2": 6.75, "RPBE": 6.88}, {"member": "Sn", "note": "In r²SCAN+rVV10 the cell's moment is 2 μB at the upper landing and 0 at the top, so the barrier assumes that the spin changes freely on the way.", "r²SCAN+rVV10": 7.13, "HSE06+rVV10": 6.92, "rev-vdW-DF2": 7.15, "RPBE": 7.17}, {"member": "Sb", "r²SCAN+rVV10": 7.78, "HSE06+rVV10": 7.6, "rev-vdW-DF2": 7.61, "RPBE": 7.53}, {"member": "Cs", "r²SCAN+rVV10": 11.98, "HSE06+rVV10": 11.19, "rev-vdW-DF2": 11.53, "RPBE": 12.07}, {"member": "Hf", "note": "On the way from below the atom meets a trap, out of which it has to climb about 2.0 eV in r²SCAN+rVV10, more than the barrier from that side.", "r²SCAN+rVV10": 5.08, "HSE06+rVV10": 5.31, "rev-vdW-DF2": 4.99, "RPBE": 4.78}, {"member": "Ta", "note": "On the way from below the atom meets a trap, out of which it has to climb about 2.8 eV in r²SCAN+rVV10, more than the barrier from that side.", "r²SCAN+rVV10": 3.59, "HSE06+rVV10": 3.75, "rev-vdW-DF2": 3.44, "RPBE": 3.32}, {"member": "W", "note": "On the way from below the atom meets a trap, out of which it has to climb about 4.1 eV in r²SCAN+rVV10, more than the barrier from that side. In r²SCAN+rVV10 the cell's moment is 2 μB at the upper landing and 0 at the top, so the barrier assumes that the spin changes freely on the way.", "r²SCAN+rVV10": 3.1, "HSE06+rVV10": 2.84, "rev-vdW-DF2": 2.95, "RPBE": 3.22}, {"member": "Re", "note": "From below the atom can stop at a height of -2.5 Å, but a way that never rises more than 0.1 eV above that leads on to a minimum that is 1.19 eV lower, in r²SCAN+rVV10 on the coarser k-mesh, if the spin changes freely. So that minimum is taken as the landing. On the way from below the atom meets a trap, out of which it has to climb about 2.7 eV in r²SCAN+rVV10, more than the barrier from that side. In r²SCAN+rVV10 the cell's moment is 3 μB at the upper landing and 1 at the top, so the barrier assumes that the spin changes freely on the way.", "r²SCAN+rVV10": 3.49, "HSE06+rVV10": 3.48, "rev-vdW-DF2": 3.14, "RPBE": 3.3}, {"member": "Ir", "r²SCAN+rVV10": 4.27, "HSE06+rVV10": 3.98, "rev-vdW-DF2": 4.23, "RPBE": 4.36}, {"member": "Pt", "note": "In r²SCAN+rVV10 the cell's moment is 0 μB at the upper landing and 2 at the top, so the barrier assumes that the spin changes freely on the way.", "r²SCAN+rVV10": 5.72, "HSE06+rVV10": 5.45, "rev-vdW-DF2": 5.76, "RPBE": 5.88}, {"member": "Au", "r²SCAN+rVV10": 5.99, "HSE06+rVV10": 5.73, "rev-vdW-DF2": 5.91, "RPBE": 6.13}, {"member": "Pb", "note": "In r²SCAN+rVV10 the cell's moment is 2 μB at the upper landing and 0 at the top, so the barrier assumes that the spin changes freely on the way.", "r²SCAN+rVV10": 7.94, "HSE06+rVV10": 7.71, "rev-vdW-DF2": 7.64, "RPBE": 7.72}, {"member": "Bi", "r²SCAN+rVV10": 8.44, "HSE06+rVV10": 8.17, "rev-vdW-DF2": 8.2, "RPBE": 8.25}], "agreement": {"margin": 0.1, "all methods": {"on_each_member's_sign": {"agree": 35, "disagree": 0}, "on_each_pair's_order": {"agree": 522, "disagree": 34, "too_close_to_tell": 39}}, "HSE06+rVV10 against r²SCAN+rVV10": {"on_each_member's_sign": {"agree": 35, "disagree": 0}, "on_each_pair's_order": {"agree": 551, "disagree": 11, "too_close_to_tell": 33}, "mean_difference": -0.0809, "mean_absolute_difference_as_percent_of_the_mean_size": 4.3, "mean_absolute_difference_in_changes_between_members_as_percent_of_their_mean_size": 14.0}, "rev-vdW-DF2 against r²SCAN+rVV10": {"on_each_member's_sign": {"agree": 35, "disagree": 0}, "on_each_pair's_order": {"agree": 552, "disagree": 5, "too_close_to_tell": 38}, "mean_difference": -0.181, "mean_absolute_difference_as_percent_of_the_mean_size": 3.8, "mean_absolute_difference_in_changes_between_members_as_percent_of_their_mean_size": 10.7}, "RPBE against r²SCAN+rVV10": {"on_each_member's_sign": {"agree": 35, "disagree": 0}, "on_each_pair's_order": {"agree": 543, "disagree": 10, "too_close_to_tell": 42}, "mean_difference": -0.018, "mean_absolute_difference_as_percent_of_the_mean_size": 2.9, "mean_absolute_difference_in_changes_between_members_as_percent_of_their_mean_size": 10.0}}}, {"quantity": "the atom's binding energy in the deepest minimum that was found at the opening with the sheet's atoms in their places, from the free atom (positive where it binds), in eV", "methods_and_checks": ["Plane-wave PAW DFT in our DFT code, on a neutral, free-standing sheet. r²SCAN+rVV10 (in TaS₂ and NbS₂, rev-vdW-DF2) relaxed the minima and paths, which the learned potential PET-MAD-S 1.6 proposed, and the other functionals are single points at its structures. The barriers are unchecked, as we found no measured one for a metal's passage through a known opening. Against related measurements, mostly on supported sheets or bulk crystals, r²SCAN+rVV10 missed two of our marks. Taking a top under the free atom's energy plus 0.3 eV as passable, it gave 4 of 5 reported outcomes (3 of them inferred with DFT's help), but not the only one that was blocked, Au at bilayer silica. For K on graphene it gave a binding 46% (0.46 eV) stronger, and a height just over 7% lower, than those on graphite, against marks of 25% and 7%. It met our marks on 6 bond lengths in graphene's holes (1.2% off on average; 4 are EXAFS fits of N-doped carbon powders) and on adatoms' sites and magnetism (5 of 6 right, but not Co's site). The search can miss a lower path or minimum. A second one, with other random starts and twice the effort, moved 5 of 58 random cases' barriers by over 0.1 eV: one down by 0.4 eV (53%), and four up by 8 to 14%. Another learned potential led DFT to a barrier over 0.1 eV lower in 2 of 27 (by 4 to 5%), and to such a deeper minimum in 1 of 28 (by 7% of its binding). Cells about twice as large moved 10 barriers by 0.05 eV on average (1.5% of their mean, but 45% of the smallest), and their binding energies by up to 7%, though the cases that depend most on the k-mesh weren't among them. In 4 cases VASP, on the same structures, differed by up to 0.02 eV in the barrier (at most 8%) and up to 0.13 eV in the binding energy (29% of that one)."], "members": [{"member": "Li", "r²SCAN+rVV10": 2.76, "HSE06+rVV10": 2.89, "rev-vdW-DF2": 2.54, "RPBE": 2.3}, {"member": "Na", "r²SCAN+rVV10": 2.54, "HSE06+rVV10": 2.63, "rev-vdW-DF2": 2.19, "RPBE": 1.96}, {"member": "Al", "r²SCAN+rVV10": 2.97, "HSE06+rVV10": 3.28, "rev-vdW-DF2": 2.57, "RPBE": 2.1}, {"member": "K", "r²SCAN+rVV10": 3.02, "HSE06+rVV10": 3.09, "rev-vdW-DF2": 2.63, "RPBE": 2.26}, {"member": "Ca", "note": "One end of the highest band was in another electronic state than its minimum, and 0.11 eV from it.", "r²SCAN+rVV10": 4.25, "HSE06+rVV10": 4.22, "rev-vdW-DF2": 3.6, "RPBE": 3.08}, {"member": "Ti", "note": "The top is a crossing of two electronic states, and not a smooth saddle. Other functionals would put that crossing elsewhere, so their single points there are probably too low.", "r²SCAN+rVV10": 5.18, "HSE06+rVV10": 5.13, "rev-vdW-DF2": 5.57, "RPBE": 4.8}, {"member": "V", "r²SCAN+rVV10": 4.15, "HSE06+rVV10": 4.08, "rev-vdW-DF2": 4.34, "RPBE": 3.63}, {"member": "Cr", "r²SCAN+rVV10": 2.93, "HSE06+rVV10": 3.01, "rev-vdW-DF2": 2.92, "RPBE": 2.32}, {"member": "Fe", "r²SCAN+rVV10": 3.76, "HSE06+rVV10": 3.41, "rev-vdW-DF2": 3.67, "RPBE": 2.96}, {"member": "Ni", "r²SCAN+rVV10": 4.19, "HSE06+rVV10": 3.56, "rev-vdW-DF2": 4.4, "RPBE": 3.56}, {"member": "Cu", "r²SCAN+rVV10": 3.3, "HSE06+rVV10": 3.1, "rev-vdW-DF2": 2.88, "RPBE": 2.24}, {"member": "Zn", "r²SCAN+rVV10": 1.08, "HSE06+rVV10": 1.36, "rev-vdW-DF2": 0.51, "RPBE": -0.01}, {"member": "Ga", "r²SCAN+rVV10": 2.55, "HSE06+rVV10": 2.78, "rev-vdW-DF2": 2.44, "RPBE": 1.84}, {"member": "Sr", "note": "One end of the highest band was in another electronic state than its minimum, and 0.11 eV from it.", "r²SCAN+rVV10": 4.43, "HSE06+rVV10": 4.48, "rev-vdW-DF2": 3.69, "RPBE": 3.12}, {"member": "Y", "r²SCAN+rVV10": 6.02, "HSE06+rVV10": 6.32, "rev-vdW-DF2": 5.7, "RPBE": 4.92}, {"member": "Zr", "r²SCAN+rVV10": 6.73, "HSE06+rVV10": 7.24, "rev-vdW-DF2": 6.94, "RPBE": 5.99}, {"member": "Nb", "r²SCAN+rVV10": 5.55, "HSE06+rVV10": 5.82, "rev-vdW-DF2": 5.92, "RPBE": 4.88}, {"member": "Mo", "r²SCAN+rVV10": 3.69, "HSE06+rVV10": 3.9, "rev-vdW-DF2": 4.24, "RPBE": 3.15}, {"member": "Ru", "r²SCAN+rVV10": 4.86, "HSE06+rVV10": 4.69, "rev-vdW-DF2": 4.99, "RPBE": 3.94}, {"member": "Rh", "r²SCAN+rVV10": 4.72, "HSE06+rVV10": 4.53, "rev-vdW-DF2": 4.97, "RPBE": 3.88}, {"member": "Pd", "r²SCAN+rVV10": 4.55, "HSE06+rVV10": 4.15, "rev-vdW-DF2": 4.18, "RPBE": 3.2}, {"member": "Ag", "r²SCAN+rVV10": 2.66, "HSE06+rVV10": 2.7, "rev-vdW-DF2": 2.26, "RPBE": 1.47}, {"member": "In", "r²SCAN+rVV10": 2.63, "HSE06+rVV10": 2.86, "rev-vdW-DF2": 2.45, "RPBE": 1.79}, {"member": "Sn", "r²SCAN+rVV10": 3.44, "HSE06+rVV10": 3.82, "rev-vdW-DF2": 3.33, "RPBE": 2.5}, {"member": "Sb", "r²SCAN+rVV10": 3.21, "HSE06+rVV10": 3.69, "rev-vdW-DF2": 3.35, "RPBE": 2.33}, {"member": "Cs", "r²SCAN+rVV10": 3.29, "HSE06+rVV10": 3.39, "rev-vdW-DF2": 2.88, "RPBE": 2.37}, {"member": "Hf", "r²SCAN+rVV10": 6.86, "HSE06+rVV10": 7.15, "rev-vdW-DF2": 6.61, "RPBE": 5.73}, {"member": "Ta", "note": "In r²SCAN+rVV10 a minimum with an atom of the sheet out of its place lies 0.67 eV deeper.", "r²SCAN+rVV10": 6.29, "HSE06+rVV10": 6.46, "rev-vdW-DF2": 6.22, "RPBE": 5.28}, {"member": "W", "note": "In r²SCAN+rVV10 a minimum with an atom of the sheet out of its place lies 1.1 eV deeper.", "r²SCAN+rVV10": 4.7, "HSE06+rVV10": 4.92, "rev-vdW-DF2": 5.12, "RPBE": 3.96}, {"member": "Re", "note": "In r²SCAN+rVV10 a minimum with an atom of the sheet out of its place lies 0.17 eV deeper.", "r²SCAN+rVV10": 4.71, "HSE06+rVV10": 4.71, "rev-vdW-DF2": 4.6, "RPBE": 3.61}, {"member": "Ir", "r²SCAN+rVV10": 5.43, "HSE06+rVV10": 5.42, "rev-vdW-DF2": 5.62, "RPBE": 4.39}, {"member": "Pt", "r²SCAN+rVV10": 5.8, "HSE06+rVV10": 5.66, "rev-vdW-DF2": 5.68, "RPBE": 4.52}, {"member": "Au", "r²SCAN+rVV10": 3.23, "HSE06+rVV10": 3.24, "rev-vdW-DF2": 2.87, "RPBE": 1.85}, {"member": "Pb", "r²SCAN+rVV10": 3.39, "HSE06+rVV10": 3.78, "rev-vdW-DF2": 3.27, "RPBE": 2.41}, {"member": "Bi", "r²SCAN+rVV10": 2.92, "HSE06+rVV10": 3.46, "rev-vdW-DF2": 3.12, "RPBE": 2.06}], "agreement": {"margin": 0.1, "all methods": {"on_each_member's_sign": {"agree": 34, "disagree": 0, "too_close_to_tell": 1}, "on_each_pair's_order": {"agree": 498, "disagree": 43, "too_close_to_tell": 54}}, "HSE06+rVV10 against r²SCAN+rVV10": {"on_each_member's_sign": {"agree": 35, "disagree": 0}, "on_each_pair's_order": {"agree": 538, "disagree": 13, "too_close_to_tell": 44}, "mean_difference": 0.0897, "mean_absolute_difference_as_percent_of_the_mean_size": 5.4, "mean_absolute_difference_in_changes_between_members_as_percent_of_their_mean_size": 19.1}, "rev-vdW-DF2 against r²SCAN+rVV10": {"on_each_member's_sign": {"agree": 35, "disagree": 0}, "on_each_pair's_order": {"agree": 534, "disagree": 14, "too_close_to_tell": 47}, "mean_difference": -0.101, "mean_absolute_difference_as_percent_of_the_mean_size": 7.1, "mean_absolute_difference_in_changes_between_members_as_percent_of_their_mean_size": 24.1}, "RPBE against r²SCAN+rVV10": {"on_each_member's_sign": {"agree": 34, "disagree": 0, "too_close_to_tell": 1}, "on_each_pair's_order": {"agree": 524, "disagree": 18, "too_close_to_tell": 53}, "mean_difference": -0.897, "mean_absolute_difference_as_percent_of_the_mean_size": 22.1, "mean_absolute_difference_in_changes_between_members_as_percent_of_their_mean_size": 19.7}}}]}